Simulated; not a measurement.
{"formula": "LaMnGaO5", "space_group": "Pbam", "property": "magnetic ground state among collinear orders", "method": {"name": "r²SCAN+U (U = 1.7 eV on Mn)", "program": "dft", "known_error": "On oxides and halides with a U in our tests, it told rightly whether a magnet has a net moment or is an antiferromagnet in 158 of 184, missed measured ordered moments by 0.3 μB on average, and gave an order to 10 of 11 that really have none. Its competing phases and elements may have used one too. Put on one zero, their energies agreed within 0.13 meV per atom in nine of ten, but about one magnetic run in fifty ended in another state."}, "notes": ["The moments are spins alone, and a site's is that within a sphere whose radius is about 0.4 of its atom's shortest bond.", "In our tests on oxides, the gap in r²SCAN with a U missed measured ones by 0.5 eV on average, and was about as often too wide as too narrow."], "caution": "Some of these results are doubtful; see the notes after them.", "values": {"magnetic_order": "antiferromagnetic", "kind_of_order_is_decided_in_this_method": true, "net_moment_μB_per_formula_unit": 0.0, "site_moments_μB": {"Mn": [2.62, -2.62]}, "list_of_orders": [{"order": "the ground state's order (spins opposed in all of the Mn–Mn pairs at 2.80 Å, none at 2.94 Å and all at 5.78 Å)", "energy_meV_per_magnetic_atom": -3.1}, {"order": "spins opposed in all of the Mn–Mn pairs at 2.80 Å, none at 2.94 Å and half at 5.78 Å", "energy_meV_per_magnetic_atom": -3.1}, {"order": "spins opposed in all of the Mn–Mn pairs at 2.80 Å, none at 2.94 Å and none at 5.78 Å", "energy_meV_per_magnetic_atom": -3.0}, {"order": "spins opposed in none of the Mn–Mn pairs at 2.80 Å, none at 2.94 Å and half at 5.78 Å", "energy_meV_per_magnetic_atom": 0.0}, {"order": "parallel spins", "energy_meV_per_magnetic_atom": 0}]}, "structure": {"cell": {"a": 7.64, "b": 8.685, "c": 5.731}, "sites": [["La", "4g", 0.1416, 0.3288, 0], ["Mn", "4e", 0, 0, 0.2572], ["Ga", "4h", 0.1092, 0.6426, 0.5], ["O", "4f", 0, 0.5, 0.2805], ["O", "4g", 0.1503, 0.0504, 0], ["O", "4h", 0.1551, 0.065, 0.5], ["O", "8i", 0.0955, 0.7957, 0.2545]], "relaxed_in": "r²SCAN+U (U = 1.7 eV on Mn)", "starting_structure": "a guess, made by putting other elements into another crystal's structure, and relaxing or resizing it with learned potentials"}, "ground_state": {"method": "r²SCAN+U", "program": "dft", "energy_above_hull_meV_per_atom": 0}, "notes_on_the_results": {"notes": ["By their coarse meshes of k-points, the list's energies can be several meV off.", "Spins are opposed in all of the Mn–Mn pairs at 2.78 Å and in none at 2.95 Å.", "This is the lowest state found from 14 collinear starts. The list's distances and energies, per Mn, are from rougher runs with fewer k-points, on the structure relaxed from parallel spins. With the two compared states relaxed and with the full k-points, this state lies 5.2 meV per Mn below parallel spins. The list leaves out further states, from +0.1 up."]}}